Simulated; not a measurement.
{"series": "Ni in place of B at the dislocations of BP", "what_changes": "the dislocation", "about": "These values are gathered from the members' own records, and the series may have further members that aren't given here. A pair of members is compared in the methods that have both. The methods disagree on it if two put it in opposite orders, each by more than any stated margin, and it's otherwise too close to tell if one is within that margin. Signs are counted likewise. A percentage is null where the mean size is within the margin. Agreement between methods doesn't show that they're right.", "quantities": [{"quantity": "the binding energy at the best place found, with the Fermi level at mid-gap unless a note says otherwise, in eV (positive for attraction)", "methods_and_checks": ["Plane-wave PAW DFT, on periodic arrays of dislocations 1 to 4 nm apart. r²SCAN relaxed the structures, and the other methods are single points. This kind of calculation missed its small check against measurements. In Si, r²SCAN binds neutral O 44% and neutral B 90% more strongly than measured, and neutral Au 53% more weakly, though measurements average over sites. A weaker check of sites, mostly against images of nitride alloys, passed with 9 of 10: in eight cases in GaN, AlN and diamond (four from one experiment) r²SCAN puts the solute on the observed side of the core, as its size alone would, and in GaN it picks the dislocation that gathers more Al, but not the one that gathers more Mg. Binding energies in other hosts, and the charge levels, are unchecked."], "members": [{"member": "30° Shockley partial (B core)", "note": "Its charge is 0 at the core and −1 in the perfect crystal.", "r²SCAN": 1.59, "HSE06": 1.57, "dielectric-dependent r²SCAN hybrid": 1.55}, {"member": "30° Shockley partial (P core)", "note": "Its charge is −1 at the core and −1 in the perfect crystal. Its record lists doubts.", "r²SCAN": 2.23, "HSE06": 2.24, "dielectric-dependent r²SCAN hybrid": 2.2}], "agreement": {"margin": 0.03, "all methods": {"on_each_member's_sign": {"agree": 2, "disagree": 0}, "on_each_pair's_order": {"agree": 1, "disagree": 0}}, "HSE06 against r²SCAN": {"on_each_member's_sign": {"agree": 2, "disagree": 0}, "on_each_pair's_order": {"agree": 1, "disagree": 0}, "mean_difference": -0.005, "mean_absolute_difference_as_percent_of_the_mean_size": 0.8, "mean_absolute_difference_in_changes_between_members_as_percent_of_their_mean_size": 4.7}, "dielectric-dependent r²SCAN hybrid against r²SCAN": {"on_each_member's_sign": {"agree": 2, "disagree": 0}, "on_each_pair's_order": {"agree": 1, "disagree": 0}, "mean_difference": -0.035, "mean_absolute_difference_as_percent_of_the_mean_size": 1.8, "mean_absolute_difference_in_changes_between_members_as_percent_of_their_mean_size": 1.6}}}]}